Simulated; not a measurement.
{"formula": "Pd14InSb", "space_group": "P4/mmm", "property": "electric field gradients and quadrupole couplings", "method": {"name": "r²SCAN", "program": "our DFT code", "known_error": "In our tests on 74 crystals, 83 quadrupole couplings of various elements lay typically 10% from the measured ones, and within 25% four times in five, though small ones can be far off."}, "notes": ["The gradients are for atoms at rest. Vzz is the tensor's principal value of largest size. A coupling is the size of eQVzz/h, for the isotope's tabulated quadrupole moment Q (Stone, IAEA, INDC(NDS)-0833, 2021). A site's number counts its element's sites in the structure's order.", "Spin–orbit coupling is left out, which can move the gradients at and beside In and Sb. In our tests it moved some heavy elements' by next to nothing, and Bi's in Bi₂Se₃ by over half."], "caution": "Some of these results are doubtful; see the notes after them.", "values": {"sites": {"Pd1": {"Vzz_1e21_V_per_m2": -2.42, "asymmetry": 0.0, "isotope": "105Pd", "quadrupole_coupling_size_MHz": 38.7, "highest_NQR_line_MHz": 11.6}, "Pd2": {"Vzz_1e21_V_per_m2": -2.56, "asymmetry": 0.0, "isotope": "105Pd", "quadrupole_coupling_size_MHz": 40.9, "highest_NQR_line_MHz": 12.3}, "Pd3": {"Vzz_1e21_V_per_m2": -4.87, "asymmetry": 0.61, "isotope": "105Pd", "quadrupole_coupling_size_MHz": 77.7, "highest_NQR_line_MHz": 21.9}, "Pd4": {"Vzz_1e21_V_per_m2": 0.49, "asymmetry": 0.74, "isotope": "105Pd", "quadrupole_coupling_size_MHz": 7.8, "highest_NQR_line_MHz": 2.15}, "Pd5": {"Vzz_1e21_V_per_m2": 3.87, "asymmetry": 0.71, "isotope": "105Pd", "quadrupole_coupling_size_MHz": 61.8, "highest_NQR_line_MHz": 17.2}, "In": {"Vzz_1e21_V_per_m2": -2.25, "asymmetry": 0.0, "isotope": "115In", "quadrupole_coupling_size_MHz": 42.0, "highest_NQR_line_MHz": 7.0}, "Sb": {"Vzz_1e21_V_per_m2": -4.51, "asymmetry": 0.0, "Vzz_axis": "along c", "isotope": "121Sb", "quadrupole_coupling_size_MHz": 59.2, "highest_NQR_line_MHz": 17.7}}}, "structure": {"cell": {"a": 5.687, "c": 7.65}, "sites": [["Pd", "1a", 0, 0, 0], ["Pd", "1c", 0.5, 0.5, 0], ["Pd", "2e", 0, 0.5, 0.5], ["Pd", "2f", 0, 0.5, 0], ["Pd", "8r", 0.2511, 0.2511, 0.2493], ["In", "1b", 0, 0, 0.5], ["Sb", "1d", 0.5, 0.5, 0.5]], "relaxed_in": "r²SCAN", "starting_structure": "a calculated one from the Alexandria database"}, "ground_state": {"method": "r²SCAN", "program": "our DFT code", "energy_above_hull_meV_per_atom": 13, "magnetic_order": "none"}, "notes_on_the_results": {"notes": ["By Löwdin's projections, Sb's p orbital along the axis of Vzz holds 1.05 electrons, and the two across it 1.01 each on average. These counts move charge from anions to cations, so they compare only between sites with like neighbours, and to about 0.03 electron. In our tests an imbalance of under 0.2 electron followed the gradient poorly.", "The gradient at Pd1, Pd2, Pd3, Pd4 and Pd5 is what is left of large parts that cancel. In our repeats of gradients over 0.3 × 10²¹ V/m² that passed our other checks, our DFT code's and VASP's sizes differed by over a quarter at 3 of 36 sites of Pd and 12 of 55 of Pt.", "At Pd1, Pd2, Pd3, Pd4, Pd5 and In, a coarser mesh of k-points may change the gradient by up to a quarter, or by 0.04 × 10²¹ V/m² where it is small."]}, "run_times": {"this_property": ["Our DFT code, r²SCAN single point with electric field gradients (16 atoms, 768 k-points): 16 s on 16 vCPUs (AMD EPYC).", "Our DFT code, r²SCAN single point with electric field gradients (16 atoms, 360 k-points): 43 s on 4 vCPUs (Intel Xeon).", "Our DFT code, r²SCAN single point (16 atoms, 864 k-points): 21 s on 16 vCPUs (AMD EPYC).", "Together these used 13 vCPU-minutes."]}}